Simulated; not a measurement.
{"material": "amorphous Sb₅₀S₂₅Se₂₅", "nominal_atomic_percent": {"S": 25.0, "Sb": 50.0, "Se": 25.0}, "how_its_cells_were_made": "A learned potential (a NEP) cooled 6 melts of about 100 atoms (starting temperature 1200 K) at 0.7 K/ps, under 0.3 GPa, and another, PET-MAD, annealed them. VASP, in r²SCAN+rVV10 without spin, then relaxed each glass's atoms and volume at 0 K. The melts were cooled under a load, which was chosen to bring six trial glasses near their measured densities. So fast a quench leaves more disorder than a real glass has, and the composition may really crystallise or unmix.", "cell": "Number 3 of 6. One cell's values scatter about the glass's.", "atoms_in_the_cell": {"S": 25, "Sb": 50, "Se": 25}, "structure": {"method": "A learned potential's quench, last relaxed in r²SCAN+rVV10 by our DFT code.", "cubic_cell_side_angstrom": 14.356, "positions_angstrom": {"S": [[6.85, 6.82, 2.24], [14.02, 4.16, 11.82], [4.37, 12.51, 10.42], [4.32, 10.19, 3.64], [10.94, 9.51, 10.18], [1.88, 0.35, 7.75], [4.24, 12.7, 1.67], [2.37, 11.51, 13.41], [13.91, 12.19, 2.3], [2.15, 9.36, 10.12], [13.41, 8.89, 8.14], [8.81, 4.87, 6.85], [5.21, 4.22, 11.97], [12.21, 6.97, 1.61], [10.31, 4.44, 3.64], [2.89, 8.96, 6.71], [3.51, 8.39, 1.01], [0.07, 3.0, 5.71], [11.68, 9.73, 3.66], [2.99, 4.74, 4.06], [5.92, 10.72, 7.76], [6.16, 3.32, 5.21], [6.13, 11.41, 13.3], [6.9, 0.33, 0.56], [0.57, 6.05, 9.21]], "Sb": [[0.4, 14.18, 5.86], [0.19, 3.35, 9.53], [7.31, 3.02, 7.48], [5.64, 1.71, 3.41], [9.81, 9.02, 12.25], [2.1, 4.25, 6.31], [12.27, 1.11, 12.28], [1.23, 13.38, 11.78], [6.43, 8.93, 0.96], [12.02, 3.69, 6.28], [2.68, 7.3, 13.33], [2.68, 10.74, 1.74], [9.49, 8.9, 7.07], [7.37, 13.21, 7.49], [8.15, 4.97, 11.14], [1.64, 3.38, 13.14], [2.01, 3.09, 2.55], [4.28, 13.04, 13.57], [2.36, 11.62, 9.26], [4.27, 8.42, 11.16], [13.99, 11.43, 6.47], [11.86, 12.65, 8.04], [14.13, 9.24, 12.25], [12.06, 12.71, 13.37], [13.54, 8.99, 2.19], [9.63, 0.26, 4.4], [9.63, 11.74, 6.37], [13.36, 11.7, 11.03], [8.96, 2.62, 2.7], [3.78, 11.26, 6.72], [9.99, 5.8, 8.82], [9.6, 5.52, 0.39], [0.43, 0.13, 2.43], [6.93, 0.78, 10.91], [12.76, 7.64, 10.16], [8.69, 0.51, 13.2], [7.54, 12.63, 1.79], [12.26, 12.05, 4.2], [3.51, 5.17, 10.42], [8.98, 7.79, 3.13], [6.04, 10.76, 10.87], [7.49, 9.41, 5.07], [0.27, 7.07, 6.98], [0.28, 0.87, 13.88], [10.99, 1.44, 1.03], [12.69, 4.83, 2.7], [3.71, 1.83, 6.89], [5.06, 5.61, 14.0], [3.39, 8.08, 4.39], [5.43, 7.91, 8.07]], "Se": [[2.8, 2.69, 9.97], [9.01, 1.05, 6.99], [0.96, 4.86, 0.86], [11.9, 9.4, 13.73], [6.09, 7.27, 5.59], [10.06, 13.16, 2.0], [11.82, 3.99, 0.32], [10.32, 6.27, 12.26], [7.09, 13.77, 4.22], [3.5, 0.72, 4.52], [8.0, 3.81, 13.76], [12.62, 1.44, 3.09], [13.8, 0.69, 10.22], [12.36, 6.21, 5.8], [7.92, 8.16, 9.04], [8.29, 13.17, 9.92], [11.68, 3.71, 8.9], [6.58, 7.6, 13.02], [12.4, 0.49, 6.7], [4.98, 5.24, 8.3], [9.03, 9.53, 1.2], [0.68, 8.73, 4.25], [8.77, 2.56, 10.2], [9.51, 12.38, 12.84], [3.96, 2.63, 1.01]]}}, "density": {"method": "The volume that VASP's r²SCAN+rVV10 gave after the learned potential's quench.", "known_error": "It was about 4% under the measured density in 32 chalcogenide glasses and films.", "g_per_cm3": 4.97}, "thermal_conductivity": {"method": "Calculated by the harmonic theory of Allen and Feldman, in r²SCAN+rVV10 without spin, by our plane-wave PAW DFT code. That relaxed the cell's atoms again at its volume, to 0.003 eV/Å, and found its force constants by perturbation theory, at 300 eV and Γ. They were interpolated to 4×4×4 wavevectors, with the long-ranged forces of the Born charges. A mode's diffusivity sums its couplings to the others by the heat flux, and we gave that sum's delta function a Gaussian's standard deviation of 0.38 meV, which is four spacings of the lower half of the modes. The modes have Bose–Einstein statistics, and the structure is frozen at every temperature. Anharmonicity, the long free paths of sound waves, any electrons' heat and a film's interfaces are left out.", "known_error": "It usually reads low, and it failed its check on changes. For about 35 chalcogenide glasses and films at room temperature, it gave a median of about 0.75 of the measured value, and 0.6 to 1.15 for eight in ten. Most bulk selenides read about 0.7, as did Ge₂Sb₂Te₅, the best-measured film, while one laboratory's films and two Te-rich glasses mostly read high. It followed the changes among bulk Ge–Ga–Se glasses, but among like tellurides it did worse than assuming none. Other temperatures are unchecked, and many such glasses soften or crystallise below 600 K.", "at_300_k_w_per_m_k": 0.183, "along_x_y_and_z_at_300_k_w_per_m_k": [0.166, 0.178, 0.205], "by_temperature_w_per_m_k": {"100 K": 0.162, "150 K": 0.174, "200 K": 0.179, "250 K": 0.182, "300 K": 0.183, "400 K": 0.185, "500 K": 0.186, "600 K": 0.186}}, "dielectric_response": {"method": "Perturbation theory in r²SCAN+rVV10 by our DFT code, on one shifted k-point, with the ions' part from the harmonic modes at Γ. One soft mode can dominate that part in a cell.", "known_error": "These weren't checked against measurements, and defect levels in a quenched cell's gap can inflate them. In 99 chalcogenide cells the electronic constant was a median 6% above that of a method in VASP, and the static one 9%. In this cell, the program warned that the k-points may be too few for this response.", "electronic_dielectric_constant": 13.6, "static_dielectric_constant": 38.0, "mean_born_charges_e": {"S": -2.47, "Sb": 2.45, "Se": -2.44}}, "run_times": ["r²SCAN+rVV10 relaxation, perturbation theory with a field and Allen–Feldman sums in our DFT code (100 atoms): 968 s on 16 vCPUs (AMD EPYC)."]}